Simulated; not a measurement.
{"formula": "KOsBr6", "space_group": "R-3m", "property": "refractive index and optical absorption", "method": {"name": "r²SCAN+rVV10 by independent particles, moved to HSE06's gap, without excitons, local fields, phonons or spin–orbit coupling", "program": "dft", "known_error": "We have no test on magnets, and in our tests on 54 other crystals with direct gaps over 1.2 eV, it missed the refractive index measured below the gap by 3% on average."}, "notes": ["In a magnet one shift for all transitions is crude, and those within an ion's own shell, which colour many such crystals, are missing. If p, d or f levels of Os form a band edge, spin–orbit coupling mixes them, which can brighten a weak or forbidden transition, though not one that parity forbids, and can shrink the spread between polarisations.", "Spin–orbit coupling, which is left out, may change the gap and this spectrum.", "The onsets share the error of HSE06's gap. In our one test on a magnet of a 4d or 5d metal HSE06's gap was about 2 eV wider than the measured one, and in 44 magnetic insulators of 3d metals it missed by 0.7 eV on average.", "The remaining notes are on the crystal's structure and ground state.", "Without a U, the gap in r²SCAN+rVV10 of a compound with moments on an open d shell can be several times too narrow.", "The magnetic orders were compared without spin–orbit coupling, which is strong on Os, and can change which is lowest.", "r²SCAN+rVV10 can choose the wrong magnetic order, or give one to a crystal that really has none."], "values": {"refractive_index_at_long_wavelengths": 2.52, "electronic_permittivity": 6.34, "refractive_index_at_589_nm": 2.52, "refractive_index_at_589_nm_by_polarisation": {"across c": 2.41, "along c": 2.83}, "birefringence_at_long_wavelengths": 0.074, "birefringence_at_589_nm": 0.42, "abbe_number": null, "onset_of_direct_absorption_at_1_per_μm_eV": 1.53, "onset_above_band_gap_eV": 0.26, "onset_of_direct_absorption_at_10_per_μm_eV": 1.79, "direct_absorption_at_589_nm_per_μm": 30, "efficiency_of_an_ideal_solar_cell_0.5_μm_thick_by_direct_absorption_percent": 25.1}, "structure": {"cell": {"a": 9.944, "c": 8.603}, "sites": [["K", "3a", 0, 0, 0], ["Os", "3b", 0, 0, 0.5], ["Br", "18h", 0.1165, 0.8835, 0.6658]], "relaxed_in": "r²SCAN+rVV10", "starting_structure": "a calculated one, made by putting other elements into a structure from the Materials Project or the Crystallography Open Database and relaxing it with the learned potential PET-OMat"}, "ground_state": {"method": "r²SCAN+rVV10", "program": "dft", "energy_above_hull_meV_per_atom": 23, "magnetic_order": "antiferromagnetic"}, "notes_on_the_results": {"notes": ["Every transition is moved up by 0.69 eV, which makes the least direct gap 1.41 eV, as in HSE06. The band gap in HSE06 is 1.27 eV, and without phonons nothing is absorbed between the two.", "The transition across r²SCAN+rVV10's least direct gap is forbidden or nearly so: its Kane energy 2|p|²/m is under 0.01 eV. The first transition at that point whose mean Kane energy is 1 eV or more lies 0.73 eV higher.", "Some polarisation reaches 1 per μm at 1.52 eV, and at 1.60 eV all of them do, a spread of 0.08 eV. By axis, it is first reached at 1.52 eV across c and 1.60 eV along c.", "Up to 8 eV, the mean ε₂, smoothed by 0.1 eV, has peaks of 9.6 at 2.0 eV, 4.6 at 4.3 eV and 3.1 at 6.4 eV.", "Light of 589 nm lies above the direct gap, so the index there is the real part of a complex one, which we haven't tested and which can change fast with the wavelength. The mean index doesn't rise from 656 nm to 486, where it is 3.70 and 1.92, so it has no Abbe number.", "Sunlight (AM1.5G) offers 36.6 mA/cm² above the band gap of 1.27 eV, of which a film 500 nm thick on a mirror, with no reflection at its front, absorbs 28.1 by direct transitions. With only the radiative loss of a perfect absorber with that gap, a film's efficiency would be 25.1%.", "The remaining notes are on the crystal's structure and ground state.", "The crystal's strongest bonds, judged by their lengths, formed chains before its relaxation, and now form a three-dimensional network.", "The crystal lies 23 meV per atom above another structure of this formula, one from Alexandria in space group C2/c."]}, "run_times": {"this_property": ["HSE06 single point with band energies (16 atoms, 3×3×3 k-mesh, bands at 3 k-points, spin-polarised): 65 s on 16 vCPUs (Intel Xeon).", "r²SCAN+rVV10 single point with independent-particle optics (16 atoms, 80 k-points, 163 bands, k·p interpolation between the k-points, spin-polarised): 59 s on 16 vCPUs (Intel Xeon).", "r²SCAN+rVV10 single point with independent-particle optics (16 atoms, 80 k-points, 1 k-point for the optics, 36 empty bands, spin-polarised): 25 s on 16 vCPUs (Intel Xeon).", "Together these used 40 vCPU-minutes."]}}